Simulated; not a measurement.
{"formula": "ScHf4Rh5", "space_group": "P4/mmm", "property": "electric field gradients and quadrupole couplings", "method": {"name": "r²SCAN", "program": "dft", "known_error": "In our tests on 74 crystals, 83 quadrupole couplings of various elements lay typically 10% from the measured ones, and within 25% four times in five, though small ones can be far off."}, "notes": ["The gradients are for atoms at rest. Vzz is the tensor's principal value of largest size. A coupling is the size of eQVzz/h, for the isotope's tabulated quadrupole moment Q (Stone, IAEA, INDC(NDS)-0833, 2021). A site's number counts its element's sites in the structure's order.", "Spin–orbit coupling is left out, which can move the gradients at and beside Hf. In our tests it moved some heavy elements' by next to nothing, and Bi's in Bi₂Se₃ by over half."], "caution": "Some of these results are doubtful; see the notes after them.", "values": {"sites": {"Sc": {"Vzz_1e21_V_per_m2": -0.51, "asymmetry": 0.0, "Vzz_axis": "along c", "isotope": "45Sc", "quadrupole_coupling_size_MHz": 2.73, "highest_NQR_line_MHz": 0.584}, "Hf1": {"Vzz_1e21_V_per_m2": null}, "Hf2": {"Vzz_1e21_V_per_m2": -0.68, "asymmetry": 0.0, "isotope": "177Hf", "quadrupole_coupling_size_MHz": 55.4, "highest_NQR_line_MHz": 11.9}, "Rh1": {"Vzz_1e21_V_per_m2": 0.31, "asymmetry": 0.0}, "Rh2": {"Vzz_1e21_V_per_m2": 0.24, "asymmetry": 0.0}, "Rh3": {"Vzz_1e21_V_per_m2": -0.41, "asymmetry": 0.0}}}, "structure": {"cell": {"a": 3.232, "c": 16.405}, "sites": [["Sc", "1a", 0, 0, 0], ["Hf", "2g", 0, 0, 0.1987], ["Hf", "2g", 0, 0, 0.4], ["Rh", "1d", 0.5, 0.5, 0.5], ["Rh", "2h", 0.5, 0.5, 0.1025], ["Rh", "2h", 0.5, 0.5, 0.2993]], "relaxed_in": "r²SCAN", "starting_structure": "a calculated one from the Alexandria database"}, "ground_state": {"method": "r²SCAN", "program": "dft", "energy_above_hull_meV_per_atom": 49, "magnetic_order": "none"}, "notes_on_the_results": {"notes": ["In 10²¹ V/m², Vzz comes out as −0.21 (asymmetry 0.00) at Hf1. That isn't given as a value, since it changes much with the k-points.", "At Hf2, Rh1, Rh2 and Rh3, a coarser mesh of k-points may change the gradient by up to a quarter, or by 0.04 × 10²¹ V/m² where it is small."]}, "run_times": {"this_property": ["r²SCAN single point with electric field gradients, 2 runs (10 atoms): 8 s (1,176 k-points) and 23 s (2,352 k-points) on 16 vCPUs (AMD EPYC)."]}}